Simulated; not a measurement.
{"formula": "AgPbSbS3", "space_group": "P2_1/c", "property": "Bader charges", "method": {"name": "r²SCAN, with Bader's analysis of the density", "program": "our DFT code", "known_error": "In our tests on over 100 crystals, our DFT code's and VASP's mean charges of an element differed by 0.01 e in the median, and by about 0.3 e at most, in perchlorates, where our DFT code's match a calculation with all the electrons."}, "notes": ["Sites are numbered by element in the order of the structure's list, and are given only where an element's atoms differ by 0.05 e or more.", "A Bader charge is not an oxidation state: in a salt it's usually smaller, and in an alloy it also counts how the atoms share the space.", "Our own script averages the atoms' charges, and gives any maximum of the density on a bond between two like atoms of a non-metal or metalloid to those atoms.", "The values leave out spin–orbit coupling.", "The remaining notes are on the crystal's structure and ground state.", "r²SCAN puts Cu's and Ag's filled d levels too high, so such a compound's gap is typically 0.6 to 1.1 eV too narrow, and can close.", "With spin–orbit coupling a gap in r²SCAN is usually too narrow, so it needn't be nearer the real one than the gap without."], "caution": "The crystal's structure or ground state is in some doubt; see the notes after the results.", "values": {"mean_charges_e": {"Ag": 0.45, "Pb": 1.1, "Sb": 1.16, "S": -0.9}, "charges_of_unlike_sites_e": {"S1": -0.86, "S2": -0.93, "S3": -0.92}, "mean_basin_volumes_Å3": {"Ag": 21.0, "Pb": 24.9, "Sb": 24.0, "S": 26.1}}, "structure": {"cell": {"a": 6.054, "b": 12.872, "c": 7.619, "beta": 91.17}, "sites": [["Ag", "4e", 0.2177, 0.2375, 0.3808], ["Pb", "4e", 0.2614, 0.5845, 0.353], ["Sb", "4e", 0.2655, 0.5899, 0.8622], ["S", "4e", 0.1304, 0.1272, 0.6427], ["S", "4e", 0.266, 0.057, 0.1496], ["S", "4e", 0.3543, 0.7203, 0.6381]], "relaxed_in": "r²SCAN", "starting_structure": "a measured one from the Crystallography Open Database"}, "ground_state": {"method": "r²SCAN", "program": "our DFT code", "energy_above_hull_meV_per_atom": 6, "magnetic_order": "none"}, "notes_on_the_results": {"notes": ["The remaining notes are on the crystal's structure and ground state.", "Learned potentials relaxed some other structures of this formula and put them higher, and DFT didn't calculate them, so one may still be lower.", "The ground state's band edges weren't searched for again with spin–orbit coupling, so its gap with that may be too wide."]}, "run_times": {"this_property": ["Our DFT code, r²SCAN single point with Bader charges (24 atoms, 72 k-points): 30 s on 16 vCPUs (AMD EPYC)."]}}